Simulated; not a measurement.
{"formula": "Sr4GeS5", "space_group": "I4", "property": "effective masses", "method": {"name": "r²SCAN+rVV10 without spin–orbit coupling or phonons, as the bare bands' conductivity masses, averaged over each edge's carriers at 300 K", "program": "The DFT code and BoltzTraP2 26.3.1", "known_error": "In our tests against HSE06 with spin–orbit coupling, r²SCAN's mean masses were 8% off for the electrons of 12 semiconductors and 13% off for the holes of nine, which were mostly too light."}, "notes": ["A carrier's mass is the harmonic mean over directions.", "The distance to the next band is the least at one k-point, among the states within 0.1 eV of the edge.", "Coordinates of k are in the reciprocal axes of the conventional cell.", "The remaining notes are on the crystal's structure and ground state.", "The gap in r²SCAN+rVV10 is typically 20 to 30% too narrow, by our tests."], "structure": {"cell": {"a": 9.37, "c": 5.976}, "sites": [["Sr", "8c", 0.1006, 0.2996, 0], ["Ge", "2a", 0, 0, 0.4682], ["S", "2a", 0, 0, 0.0734], ["S", "8c", 0.0974, 0.2937, 0.4987]], "relaxed_in": "r²SCAN+rVV10", "starting_structure": "a calculated one from the Alexandria database"}, "values": {"electron_mass_mₑ": 0.46, "electron_masses_by_direction_mₑ": {"in the ab plane": 0.38, "along c": 0.78}, "electron_density_of_states_mass_mₑ": 0.62, "effective_density_of_conduction_states_at_300_K_per_cm3": 1.2e+19, "conduction_bottom_at": "zone-boundary point k = (1, 0, 0)", "distance_to_the_next_conduction_band_eV": 0.45, "hole_mass_mₑ": 2.0, "hole_masses_by_direction_mₑ": {"in the ab plane": 8.8, "along c": 0.77}, "hole_density_of_states_mass_mₑ": 6.1, "effective_density_of_valence_states_at_300_K_per_cm3": 3.8e+20, "valence_top_at": "zone-boundary point k = (0.5, 0.5, 0.5)", "distance_to_the_next_valence_band_eV": 0.76}, "ground_state": {"method": "r²SCAN+rVV10", "program": "dft", "energy_above_hull_meV_per_atom": 69, "magnetic_order": "none"}, "run_times": {"this_property": ["r²SCAN+rVV10 single point with band energies (10 atoms, 32 k-points, bands at 42 k-points): 22 s on 4 vCPUs (AMD EPYC).", "r²SCAN+rVV10 single point with band energies, 5 runs (10 atoms, 32 k-points): from 9 s (bands at 81 k-points) to 20 s (bands at 320 k-points) on 16 vCPUs (AMD EPYC), summing to 79 s.", "BoltzTraP2, band interpolation and Boltzmann transport (10 atoms, 3 bands, 621 irreducible k-points): 22 s on 4 vCPUs (AMD EPYC).", "Together these used 24 vCPU-minutes."]}}